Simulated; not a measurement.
{"formula": "AgSbS2", "space_group": "Fdd2", "property": "effective masses", "method": {"name": "r²SCAN without spin–orbit coupling or phonons, as the bare bands' conductivity masses, averaged over each edge's carriers at 300 K", "program": "The DFT code and BoltzTraP2 26.3.1", "known_error": "In our tests against HSE06 with spin–orbit coupling, r²SCAN's mean masses were 8% off for the electrons of 12 semiconductors and 13% off for the holes of nine, which were mostly too light."}, "notes": ["A carrier's mass is the harmonic mean over directions.", "The distance to the next band is the least at one k-point, among the states within 0.1 eV of the edge.", "Spin–orbit coupling on its heavy atoms can change the masses markedly.", "Coordinates of k are in the reciprocal axes of the conventional cell.", "The remaining notes are on the crystal's structure and ground state.", "r²SCAN puts Cu's and Ag's filled d levels too high, so such a compound's gap is typically 0.6 to 1.1 eV too narrow, and can close.", "With spin–orbit coupling a gap in r²SCAN is usually too narrow, so it needn't be nearer the real one than the gap without."], "caution": "The crystal's structure or ground state is in some doubt; see the notes after the results.", "structure": {"cell": {"a": 7.879, "b": 11.148, "c": 8.077}, "sites": [["Ag", "8a", 0, 0, 0], ["Sb", "8a", 0, 0, 0.4786], ["S", "16b", 0.0207, 0.251, 0.939]], "relaxed_in": "r²SCAN", "starting_structure": "a calculated one from the Alexandria database"}, "values": {"electron_mass_mₑ": 0.43, "electron_masses_by_direction_mₑ": {"along a": 0.28, "along c": 0.44, "along b": 0.9}, "electron_density_of_states_mass_mₑ": 1.8, "effective_density_of_conduction_states_at_300_K_per_cm3": 5.9e+19, "conduction_bottom_at": "near k = (0.96, 0, 0.02)", "distance_to_the_next_conduction_band_eV": 0.0, "hole_mass_mₑ": 0.25, "hole_masses_by_direction_mₑ": {"along b": 0.18, "along a": 0.29, "along c": 0.31}, "hole_density_of_states_mass_mₑ": 0.37, "effective_density_of_valence_states_at_300_K_per_cm3": 5.7e+18, "valence_top_at": "near k = (0, 0, 0.87)", "distance_to_the_next_valence_band_eV": 0.1}, "ground_state": {"method": "r²SCAN", "program": "dft", "energy_above_hull_meV_per_atom": 39, "magnetic_order": "none"}, "notes_on_the_results": {"notes": ["The conduction band comes within 0.02 eV of its bottom at a point near k = (0.11, 0.02, 0.97) too.", "The remaining notes are on the crystal's structure and ground state.", "The crystal lies 39 meV per atom above another structure of this formula, a measured one (COD 9002733) in space group C2/c."]}, "run_times": {"this_property": ["r²SCAN single point with band energies, 2 runs (8 atoms, 128 k-points): 11 s (bands at 1 k-point) and 14 s (bands at 58 k-points) on 4 vCPUs (AMD EPYC).", "r²SCAN single point with band energies, 5 runs (8 atoms, 128 k-points): from 11 s (bands at 245 k-points) to 15 s (bands at 320 k-points) on 16 vCPUs, summing to 64 s.", "BoltzTraP2, band interpolation and Boltzmann transport (8 atoms, 6 bands, 782 irreducible k-points): 26 s on 4 vCPUs (AMD EPYC).", "Together these used 20 vCPU-minutes."]}}